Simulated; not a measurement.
{"formula": "Sr2InSn4", "space_group": "P2_1/m", "property": "orbital make-up of the electronic states", "method": {"name": "r²SCAN, with Löwdin's projections of the states", "program": "our DFT code", "known_error": "In our tests on 61 crystals, our DFT code and VASP agreed within 0.05 eV on a centre and 1 point on a share nine times in ten, but another choice of orbitals often changes a share by 10 to 60% of itself, and typically moves a centre by 0.1 eV, or by 0.3 for an early metal's d and 0.7 for a metal's p."}, "notes": ["Our DFT code projects the states on free atoms' orbitals, made orthogonal by Löwdin's method, and our own script averages over energy, so counts and shares are approximate.", "A shell's centre is the mean energy of the middle 80% of its filled states, over all its element's atoms, and its marks are the means around their 10% and 90% points. Its count includes its share of the bonds, so a formally empty shell has one too.", "Energies are from the Fermi level, and states are counted down to −17 eV. A shell may have gaps between its marks, so its centre is a mean and needn't be a level. Weight in a distant band can pull a mark far out, and the centre too.", "Densities of states are of both spins, and are converged to about 5%, except beside narrow peaks and in dips. Those at the Fermi level are averaged over about 0.1 eV, so beside a steep edge they take in its tail.", "The rest of the states lies in shells that aren't named, such as most elements' outer s, or in no orbital, as between the atoms. Most metals' empty p shells aren't projected on, so their neighbours' counts and shares take in part of that weight.", "The empty d shell of Sr is projected on for the shares, and not for the counts.", "The d shell of Sr is wide enough to take in part of the neighbours' states, so its weight at the Fermi level can be too high.", "These states are calculated without spin–orbit coupling, which would split In 5p and Sn 5p.", "The remaining notes are on the crystal's structure and ground state.", "r²SCAN puts grey tin, the reference for Sn, about 0.1 eV per atom too far below white tin, the metal (against the real difference in Mehl et al., arXiv:2010.07168). So a metal's formation energy can be about 0.1 eV too high for each Sn atom, as our fit to measured intermetallics also finds, with a wide scatter. That changes its energy above the hull only where elemental Sn is a competing phase."], "structure": {"cell": {"a": 6.249, "b": 6.772, "c": 10.512, "beta": 103.22}, "sites": [["Sr", "2e", 0.1132, 0.25, 0.4124], ["Sr", "2e", 0.704, 0.25, 0.992], ["In", "2e", 0.1245, 0.25, 0.8217], ["Sn", "2e", 0.2415, 0.25, 0.1155], ["Sn", "2e", 0.7182, 0.25, 0.6068], ["Sn", "4f", 0.4086, 0.5188, 0.7022]], "relaxed_in": "r²SCAN", "starting_structure": "a calculated one from the Alexandria database"}, "values": {"filled_shells": {"In 5s": {"electrons_per_atom": 1.3, "centre_eV": -5.38, "lower_mark_eV": -8.5, "upper_mark_eV": -1.4}, "In 5p": {"electrons_per_atom": 2.2, "centre_eV": -3.06, "lower_mark_eV": -7.7, "upper_mark_eV": -0.5}, "Sn 5s": {"electrons_per_atom": 1.6, "centre_eV": -7.12, "lower_mark_eV": -9.6, "upper_mark_eV": -2.6}, "Sn 5p": {"electrons_per_atom": 2.9, "centre_eV": -2.53, "lower_mark_eV": -6.7, "upper_mark_eV": -0.6}}, "states_at_the_fermi_level_per_eV_per_atom": 0.39, "mean_states_per_eV_per_atom_in_ranges_from_the_fermi_level": {"−1.5 to 0 eV": 0.48, "−0.3 to 0 eV": 0.41, "0 to 0.3 eV": 0.35, "0 to 1.5 eV": 0.46}, "shares_at_the_fermi_level_percent": {"Sn 5p": 48, "Sr 4d": 22, "In 5p": 12, "Sn 5s": 9, "In 5s": 4, "the rest": 6}, "states_at_the_fermi_level_per_eV_per_atom_of_its_element": {"Sr 4d": 0.29, "In 5s": 0.1, "In 5p": 0.33, "Sn 5s": 0.061, "Sn 5p": 0.33}}, "ground_state": {"method": "r²SCAN", "program": "our DFT code", "energy_above_hull_meV_per_atom": 83, "magnetic_order": "none"}, "notes_on_the_results": {"notes": ["Within 1.5 eV of the Fermi level the density of states, per eV and atom and averaged over about 0.1 eV, is highest (0.63) at +0.95 eV. Within 1.5 eV of the Fermi level it is lowest (0.31) at +0.40 eV."]}, "run_times": {"this_property": ["Our DFT code, r²SCAN single point with density of states, 2 runs (14 atoms, 144 k-points, 770-point k-mesh for the density of states): 70 to 76 s each on 16 vCPUs (AMD EPYC).", "Of these, the runs added for the analysis of the shells (methods run: r²SCAN) used 19 vCPU-minutes.", "Of these, the runs added for the analysis of the Fermi level (methods run: r²SCAN) used 20 vCPU-minutes.", "A calculation may also rest on runs that weren't added for it."]}}